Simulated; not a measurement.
{"formula": "Ca4C3S", "space_group": "R3m", "property": "orbital make-up of the electronic states", "method": {"name": "r²SCAN+rVV10, with Löwdin's projections of the states", "program": "our DFT code", "known_error": "In our tests on 61 crystals, our DFT code and VASP agreed within 0.05 eV on a centre and 1 point on a share nine times in ten, but another choice of orbitals often changes a share by 10 to 60% of itself, and typically moves a centre by 0.1 eV, or by 0.3 for an early metal's d and 0.7 for a metal's p."}, "notes": ["Our DFT code projects the states on free atoms' orbitals, made orthogonal by Löwdin's method, and our own script averages over energy, so counts and shares are approximate.", "A shell's centre is the mean energy of the middle 80% of its filled states, over all its element's atoms, and its marks are the means around their 10% and 90% points. Its count includes its share of the bonds, so a formally empty shell has one too.", "Energies are from the Fermi level, and states are counted down to −17 eV. A shell may have gaps between its marks, so its centre is a mean and needn't be a level. Weight in a distant band can pull a mark far out, and the centre too.", "Densities of states are of both spins, and are converged to about 5%, except beside narrow peaks and in dips. Those at the Fermi level are averaged over about 0.1 eV, so beside a steep edge they take in its tail.", "The rest of the states lies in shells that aren't named, such as most elements' outer s, or in no orbital, as between the atoms. Most metals' empty p shells aren't projected on, so their neighbours' counts and shares take in part of that weight.", "The empty d shell of Ca is projected on for the shares, and not for the counts.", "The d shell of Ca is wide enough to take in part of the neighbours' states, so its weight at the Fermi level can be too high."], "values": {"filled_shells": {"C 2p": {"electrons_per_atom": 3.5, "centre_eV": null, "lower_mark_eV": null, "upper_mark_eV": -1.9}, "S 3p": {"electrons_per_atom": 5.4, "centre_eV": -4.22, "lower_mark_eV": -5.1, "upper_mark_eV": -3.6}}, "states_at_the_fermi_level_per_eV_per_atom": 0.054, "mean_states_per_eV_per_atom_in_ranges_from_the_fermi_level": {"−1.5 to 0 eV": 0.16, "−0.3 to 0 eV": 0.091, "0 to 0.3 eV": 0.16, "0 to 1.5 eV": 0.38}, "shares_at_the_fermi_level_percent": {"Ca 3d": 73, "C 2p": 6, "the rest": 21}, "states_at_the_fermi_level_per_eV_per_atom_of_its_element": {"Ca 3d": 0.079, "C 2p": 0.009, "S 3p": 0.002}}, "structure": {"cell": {"a": 4.017, "c": 36.517}, "sites": [["Ca", "3a", 0, 0, 0], ["Ca", "3a", 0, 0, 0.1518], ["Ca", "3a", 0, 0, 0.4105], ["Ca", "3a", 0, 0, 0.5767], ["C", "3a", 0, 0, 0.7055], ["C", "3a", 0, 0, 0.7419], ["C", "3a", 0, 0, 0.7785], ["S", "3a", 0, 0, 0.2864]], "relaxed_in": "r²SCAN+rVV10", "starting_structure": "a calculated one from the Open Quantum Materials Database"}, "ground_state": {"method": "r²SCAN+rVV10", "program": "our DFT code", "energy_above_hull_meV_per_atom": null, "magnetic_order": "ferrimagnetic", "kind_of_order_is_decided_in_this_method": false}, "notes_on_the_results": {"notes": ["Part of C 2p lies far down, among the s bands, which pull its lower mark down to −11.0 eV, and can pull its centre too, which comes out at −4.89 eV, so neither is given as a value.", "Within 1.5 eV of the Fermi level the density of states, per eV and atom and averaged over about 0.1 eV, is highest (0.69) at the upper end of that range. Within 1.5 eV of the Fermi level it is lowest (0.047) at −0.05 eV.", "The remaining notes are on the crystal's structure and ground state.", "The magnetic order is undecided, since the lowest states are too close to rank with confidence. The spin density's absolute value adds up to 0.89 μB per formula unit, and the moments within atomic spheres, without their signs, to 0.13. Before it's relaxed, this state lies 5.8 meV per atom below the one without spin, and 5.8 on a finer k-mesh. DFT often gives a metal weak moments that the real one lacks, so this one's may not be real.", "The lowest antiferromagnetic state lies 0.1 meV per atom above this one, with the full k-points and before either is relaxed.", "The energy above the hull has no value, since the competing phases weren't searched for spins that no one atom holds, which could lower them too. The crystal's state without spin lies at least 101 meV per atom above the hull, by our list of measured and predicted phases in the same method, and perhaps much more."]}, "run_times": {"this_property": ["Our DFT code, r²SCAN+rVV10 single point with density of states, 4 runs (8 atoms, 10×10×10 k-mesh, 19×19×19 k-mesh for the density of states, spin-polarised): 3.6 to 8.1 min each on 16 vCPUs (Intel Xeon), summing to 24 min.", "Of these, the runs added for the analysis of the shells (methods run: r²SCAN+rVV10) used 3.4 vCPU-hours.", "Of these, the runs added for the analysis of the Fermi level (methods run: r²SCAN+rVV10) used 3.1 vCPU-hours.", "A calculation may also rest on runs that weren't added for it."]}}